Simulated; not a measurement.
{"formula": "Cs3Pb2NpTe6", "space_group": "C2/m", "property": "altermagnetism and spin splitting", "method": {"name": "r²SCAN+rVV10", "program": "dft", "known_error": "Its classing of a given order agreed with a second analysis for all 137 antiferromagnets in our tests, so it is as sure as the calculated order and structure."}, "notes": ["These values belong to the calculated collinear order, which may well not be the real one, and another order would have others.", "In the calculated order, spins are opposed in half of the Np–Np pairs at 8.05 Å and in all at 8.15 Å. The real crystal's pattern can be another.", "The values leave out spin–orbit coupling.", "The remaining notes are on the crystal's structure and ground state.", "A partly filled 5f shell has several states in r²SCAN, and a calculation can end in one that is up to 0.1 eV per atom above the lowest, with another gap and another ranking of the magnetic orders.", "The moments on neptunium are the spins alone, without the orbital moment, which opposes the spin and is usually as large or larger. The real moments on neptunium, and their order, may be quite different, or they may vanish.", "The ground state leaves out spin–orbit coupling, which may narrow or close its gap.", "Without spin–orbit coupling, the gap in r²SCAN+rVV10 of a compound of Pb, Bi or Po can be far wider than the real one, as it is in PbTe and Bi₂Te₃.", "r²SCAN+rVV10 can choose the wrong magnetic order, or give one to a crystal that really has none."], "structure": {"cell": {"a": 8.149, "b": 13.895, "c": 9.107, "beta": 106.78}, "sites": [["Cs", "2a", 0, 0, 0], ["Cs", "4g", 0, 0.3237, 0], ["Pb", "4h", 0, 0.1647, 0.5], ["Np", "2d", 0, 0.5, 0.5], ["Te", "4i", 0.251, 0, 0.6952], ["Te", "8j", 0.2199, 0.3441, 0.6916]], "relaxed_in": "r²SCAN+rVV10", "starting_structure": "a calculated one from the Alexandria database"}, "values": {"is_altermagnet": false, "largest_spin_moment_within_a_sphere_μB": 3.17}, "ground_state": {"method": "r²SCAN+rVV10", "program": "dft", "energy_above_hull_meV_per_atom": 60, "magnetic_order": "antiferromagnetic"}, "notes_on_the_results": {"notes": ["It isn't an altermagnet, since a translation takes one spin's atoms to the other's, which makes the two spins' bands the same at every k-point. None of the orders that were searched is one."]}}